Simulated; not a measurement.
{"formula": "Ti2Ni2RhIrAl2", "space_group": "P-4m2", "property": "Bader charges", "method": {"name": "r²SCAN, with Bader's analysis of the density", "program": "our DFT code", "known_error": "In our tests on over 100 crystals, our DFT code's and VASP's mean charges of an element differed by 0.01 e in the median, and by about 0.3 e at most, in perchlorates, where our DFT code's match a calculation with all the electrons."}, "notes": ["Sites are numbered by element in the order of the structure's list, and are given only where an element's atoms differ by 0.05 e or more.", "A Bader charge is not an oxidation state: in a salt it's usually smaller, and in an alloy it also counts how the atoms share the space.", "Our own script averages the atoms' charges, and gives any maximum of the density on a bond between two like atoms of a non-metal or metalloid to those atoms.", "The values leave out spin–orbit coupling.", "The remaining notes are on the crystal's structure and ground state.", "r²SCAN can choose the wrong magnetic order, or give one to a crystal that really has none."], "caution": "The crystal's structure or ground state is in some doubt; see the notes after the results.", "values": {"mean_charges_e": {"Ti": 1.49, "Ni": -0.78, "Rh": -2.29, "Ir": -2.8, "Al": 1.83}, "charges_of_unlike_sites_e": {"Ni1": -0.83, "Ni2": -0.73}, "mean_basin_volumes_Å3": {"Ti": 9.0, "Ni": 14.6, "Rh": 22.7, "Ir": 25.5, "Al": 6.2}}, "structure": {"cell": {"a": 4.241, "c": 5.992}, "sites": [["Ti", "2g", 0, 0.5, 0.2493], ["Ni", "1a", 0, 0, 0], ["Ni", "1c", 0.5, 0.5, 0.5], ["Rh", "1b", 0.5, 0.5, 0], ["Ir", "1d", 0, 0, 0.5], ["Al", "2g", 0, 0.5, 0.7517]], "relaxed_in": "r²SCAN", "starting_structure": "a calculated one from the Open Quantum Materials Database"}, "ground_state": {"method": "r²SCAN", "program": "our DFT code", "energy_above_hull_meV_per_atom": 8, "magnetic_order": "antiferromagnetic"}, "notes_on_the_results": {"notes": ["The remaining notes are on the crystal's structure and ground state.", "Calculated moments can open a gap as narrow as this crystal's in one that is really a metal, as r²SCAN's do in TaSe₂, though a real gap may also be wider."]}, "run_times": {"this_property": ["Our DFT code, r²SCAN single point with Bader charges (16 atoms, 225 k-points, spin-polarised): 64 s on 16 vCPUs (AMD EPYC)."]}}